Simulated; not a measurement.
{"formula": "Ba2PbTe3", "space_group": "Immm", "property": "relaxed structure and formation energy", "method": {"name": "r²SCAN+rVV10", "program": "dft"}, "notes": ["A learned potential took the relaxation's first steps, and DFT finished it. No distortion of lower symmetry was looked for, except any that an order of spins or orbitals brings, so the crystal may be unstable against one.", "The values with spin–orbit coupling rest on a further run, with no atom moved. All the others leave it out. In our tests on four compounds of Pb, formation energies lay 0.12 eV per atom below measured enthalpies on average without the coupling, and 0.03 below with it.", "The hull is built from a list of measured and predicted phases of these elements, in the same method. Most of those were relaxed by a learned potential and then loosely by DFT, which in a few left the potential's cell as it was.", "Without spin–orbit coupling, which lowers free atoms of Tl, Pb, Bi and Po, the cohesive energy is too high.", "A label such as Te1 counts that element's sites, in the structure's order.", "The formation energy is relative to bcc Ba, fcc Pb and trigonal Te.", "Our list of phases has no other structure of this formula, so none was compared.", "Without spin–orbit coupling, the gap in r²SCAN+rVV10 of a compound of Pb, Bi or Po can be far wider than the real one, as it is in PbTe and Bi₂Te₃.", "With spin–orbit coupling a gap in r²SCAN+rVV10 is usually too narrow, so it needn't be nearer the real one than the gap without."], "structure": {"cell": {"a": 4.839, "b": 6.863, "c": 14.536}, "sites": [["Ba", "4i", 0, 0, 0.3323], ["Pb", "2a", 0, 0, 0], ["Te", "2d", 0.5, 0, 0.5], ["Te", "4j", 0.5, 0, 0.1568]], "relaxed_in": "r²SCAN+rVV10", "before_relaxation": {"source": "a calculated one from the Alexandria database", "space_group": "Immm", "cell": {"a": 4.891, "b": 6.929, "c": 14.692}, "sites": [["Ba", "4i", 0, 0, 0.3326], ["Pb", "2a", 0, 0, 0], ["Te", "2d", 0.5, 0, 0.5], ["Te", "4j", 0.5, 0, 0.1572]]}}, "values": {"formation_energy_eV_per_atom": -1.54, "energy_above_hull_meV_per_atom": 32, "cohesive_energy_eV_per_atom": 4.05, "band_gap_eV": 1.9, "gap_is_direct": false, "least_direct_gap_eV": 1.97, "density_g_per_cm3": 5.95, "volume_Å3_per_atom": 40.23, "magnetic_order": "none", "formation_energy_with_spin_orbit_eV_per_atom": -1.502, "band_gap_with_spin_orbit_eV": 1.46, "least_direct_gap_with_spin_orbit_eV": 1.64, "dimensions_of_bonding": 3, "is_polar": false, "nearest_neighbours_Å": {"Pb–Te": 3.32, "Ba–Te": 3.43}, "neighbours": {"Ba": "6 Te (2 at 3.43, 2 at 3.44 and 2 at 3.52 Å) [BaTe₆ octahedron]", "Pb": "6 Te (4 at 3.32 and 2 at 3.43 Å) [PbTe₆ octahedron, angles 87 to 93°]", "Te1": "2 Pb at 3.43 Å and 4 Ba at 3.43 Å", "Te2": "2 Pb at 3.32 Å and 4 Ba (2 at 3.44 and 2 at 3.52 Å)"}, "lowest_mixture_of_other_formulas": [{"formula": "BaTe", "space_group": "Fm-3m", "share_of_atoms": 0.667, "formation_energy_eV_per_atom": -2.114, "structure_is_from": "the Materials Project"}, {"formula": "PbTe", "space_group": "Fm-3m", "share_of_atoms": 0.333, "formation_energy_eV_per_atom": -0.489, "structure_is_from": "the Materials Project"}], "energy_above_that_mixture_meV_per_atom": 32}, "notes_on_the_results": {"notes": ["Through its 6 Te, Ba shares edges with 7 Ba and 5 Pb, and corners with 4 Ba (Ba–Te–Ba 175 to 180°) and 2 Pb. Through its 6 Te, Pb shares edges with 10 Ba and 2 Pb, and corners with 4 Ba and 2 Pb (Pb–Te–Pb 180°).", "The relaxed crystal is itself among the listed phases, one from Alexandria.", "No moments survive from a start with parallel spins.", "The band gap is indirect, from Γ to the zone-boundary point k = (0.5, 0.5, 0). The least direct gap lies at the zone-boundary point k = (0.5, 0.5, 0). Here k is in the reciprocal axes of the conventional cell."], "on_the_method": {"known_error": "On compounds with a large volume per atom in our tests, it missed measured formation enthalpies by 0.06 eV per atom and volumes by 1.7% on average. Its competing phases and elements may have used any of our builds. Put on one zero, their energies agreed within 0.13 meV per atom in nine of ten, but about one magnetic run in fifty ended in another state."}}, "run_times": {"relaxation_and_ground_state": ["The learned potential PET-MAD, first guess at the structure, which DFT may not use (6 atoms): 11 s on 4 vCPUs (AMD EPYC).", "r²SCAN+rVV10 single point, 2 runs (6 atoms): 7 s (24 k-points) and 15 s (48 k-points, spin-polarised) on 4 vCPUs (Intel Xeon).", "r²SCAN+rVV10 relaxation (6 atoms, 48 k-points, 5 steps): 12 s on 4 vCPUs (Intel Xeon).", "r²SCAN+rVV10 relaxation (6 atoms, 160 k-points, 5 steps): 6 s on 16 vCPUs (Intel Xeon).", "r²SCAN+rVV10 single point with band energies, 3 runs (6 atoms, 48 k-points): from 9 s (bands at 15 k-points) to 16 s (bands at 36 k-points) on 4 vCPUs (Intel Xeon), summing to 40 s.", "r²SCAN+rVV10+SOC single point with band energies (6 atoms, 24 k-points, bands at 9 k-points): 13 s on 4 vCPUs (Intel Xeon).", "r²SCAN+rVV10+SOC single point with band energies (6 atoms, 24 k-points, with a search for the band edges over many further k-points): 23 s on 16 vCPUs (Intel Xeon).", "Together these used 14 vCPU-minutes."]}}